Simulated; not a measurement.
{"material": "A free film of wurtzite (P6₃mc) GaN with (0001) faces, 7 layers of cations thick, in a 2×2 cell, at its crystal's own lattice, with 3 × (OH⁻ added on the polarisation's positive face and H⁺ added on its negative one) in the cell, doped with 1 × (1 Sc for Ga) in the cell", "series": ["A free film of wurtzite (P6₃mc) GaN with (0001) faces, 7 layers of cations thick, in a 2×2 cell, at its crystal's own lattice, with 3 × (OH⁻ added on the polarisation's positive face and H⁺ added on its negative one) in the cell, doped with 1 × (a dopant's neutral group) in the cell. What changes is the dopant.", "A free film of a compound in the phase wurtzite (P6₃mc) with (0001) faces, 7 layers of cations thick, in a 2×2 cell, at its crystal's own lattice, with 3 × (OH⁻ added on the polarisation's positive face and H⁺ added on its negative one) in the cell, doped with 1 × (1 Sc for the host's cation) in the cell. What changes is the compound."], "method": "Plane-wave PAW DFT in VASP 6.6.1, with static nuclei and a 600 eV cutoff, on a neutral periodic film of Ga27ScN28H6O3 with 14 Å of vacuum and a dipole correction. It was cut from the crystal's r²SCAN+rVV10 structure (indexed on a cell of 3.185, 3.185 and 5.188 Å at 90.0°, 90.0° and 120.0°), with a face of 6.369 × 6.369 Å at 60.0°. Energies are on a 3×3 k-mesh. Levels are on a 3×3 one with Γ, which can miss a band's edge, and so are HSE06's energies, as differences from r²SCAN+rVV10's. One-shot HSE06 is HSE06's energy and levels on r²SCAN+rVV10's orbitals, without self-consistency. There is no vibrational energy, substrate or electrode. The cell has 28 cation sites, 4 in each layer, so the dopants aren't dilute. At each depth the learned potential PET-MAD, with an electrostatic term of ours, searched their sites and surroundings, from the undoped film's r²SCAN+rVV10 structure. The dopants stay in the named layers of cations, or for an anion beside them, and anything that only balances their charge may lie about a layer further. The middle is only 3 layers under a face's, so it isn't the bulk. The faces' water and hydroxyls start as in the undoped film. Their protons may move, and their O may be replaced or taken, but they weren't otherwise searched again. A vacancy is the undoped film's site that ends empty, so one at an adsorbed water's or hydroxyl's place means that this has filled the vacancy in the lattice. r²SCAN+rVV10 relaxed the lowest few, with every atom free and steps from PET-MAD, and the other functionals' values are single points on the lowest that keeps the phase, or failing that the lowest. For the solution energy the undoped film takes up 1 cation of rock-salt ScN and gives off 1 cation of wurtzite GaN. By our own mark, a doped film keeps its phase if the bonds of the half of its cations that lie furthest from the dopants are, as vectors, within 0.16 Å of the undoped film's on average.", "known_errors": ["r²SCAN+rVV10's segregation energies, against 4 estimated from annealed surfaces (Y in ZrO2 and Al2O3, Ca in MgO and Mg in Al2O3): 143% off on average (our mark is 50%), and 3 are too large in size; 4 of 4 have the right sign. This missed our marks. Their trends across dopants, and the solution energies, are unchecked.", "The crystals' ionisation energies in HSE06, one-shot or self-consistent, against 9 from photoemission on oxides and GaN: 7% off on average (our mark is 10%), and 3 are too large in size; the changes between them are 71% off (mark 50%), and 24 of 27 go the right way. This missed our marks.", "A search with twice the effort, from another seed, found a lower form, by over 0.05 eV a cell, in 3 of 35 of the dopants' depths that keep their phase. The largest gain was 1.05 eV a cell, or 70% of their mean solution energy.", "With hydrogen on the faces, the levels depend on which of several nearly tied arrangements is lowest. In 33 of our first 94 watered films with several forms, those within 0.1 eV of each other differed by over 0.5 eV in the vacuum's step, and by up to 1.9 eV, or 30% of an ionisation energy.", "In PBEsol, Quantum ESPRESSO's energies for each area differ from VASP's by 1.1% on average, in 82 of our bare films.", "On average over the 22 of our bare GaN films that had both, one-shot HSE06 differs from self-consistent HSE06 by 0.2% in the energy for each area, +0.15 eV (+2.4%) in the ionisation energy and -0.00 eV (-0.1%) in the gap.", "A dopant's own empty level may be further off. One-shot gaps are wider than self-consistent ones by 10% in TiO2, 32% in CeO2, and within 5% of them in our other compounds that had both.", "A doped film often has several nearly tied forms, and which is lowest can change the vacuum's step by 1 eV, or as much as its whole size."], "thickness_at_the_crystal's_density_nm": 1.82, "the_polarisation's_positive_face": "top", "segregation_energy_eV_per_Sc": {"about": "The film's energy with the dopants there, over that with them in its middle.", "in the top layer": {"r²SCAN+rVV10": -2.022, "r²SCAN": -2.001, "PBEsol": -1.859, "LDA": -1.884, "one-shot HSE06": -2.082, "methods_agree_on_the_sign": "yes"}, "in the bottom layer": {"r²SCAN+rVV10": 0.051, "r²SCAN": 0.062, "PBEsol": 0.062, "LDA": 0.062, "one-shot HSE06": 0.058, "methods_agree_on_the_sign": "yes"}}, "about_the_edges": "Against the vacuum beside each face. The film's own edges are its last filled and first empty levels, wherever in the film they lie.", "the_undoped_film's_own_edges_eV": {"r²SCAN+rVV10": {"top": {"ionisation_energy": 5.13, "electron_affinity": 2.92}, "bottom": {"ionisation_energy": 4.17, "electron_affinity": 1.96}, "gap": 2.2}, "one-shot HSE06": {"top": {"ionisation_energy": 5.69, "electron_affinity": 2.62}, "bottom": {"ionisation_energy": 4.73, "electron_affinity": 1.66}, "gap": 3.07}}, "about_the_sites": "Coordinations are Hoppe's effective ones, with their weighted bond lengths, and charges are Bader's.", "with_the_dopants": {"in the top layer": {"search": "PET-MAD relaxed 350 starts, of which 0 left the phase, and r²SCAN+rVV10 relaxed 2. Of PET-MAD's starts, 2 came from the forms that like dopants or hosts take. The others ended +0.23 eV from this one.", "r²SCAN+rVV10_change_in_the_bonds_far_from_them_A": 0.0, "that_change_in_each_layer_from_the_top_A": [0.14, 0.04, 0.01, 0.0, 0.0, 0.0, 0.0], "solution_energy_eV_per_Sc": {"r²SCAN+rVV10": -0.798, "r²SCAN": -0.826, "PBEsol": -0.649, "LDA": -0.671, "one-shot HSE06": -0.922, "methods_agree_on_the_sign": "yes"}, "change_from_the_undoped_film_in_the_top's_vacuum_over_the_bottom's_eV": {"r²SCAN+rVV10": 0.18, "r²SCAN": 0.18, "PBEsol": 0.17, "LDA": 0.17}, "the_film's_own_edges_eV": {"r²SCAN+rVV10": {"top": {"ionisation_energy": 5.19, "electron_affinity": 3.03}, "bottom": {"ionisation_energy": 4.05, "electron_affinity": 1.9}, "gap": 2.15}, "one-shot HSE06": {"top": {"ionisation_energy": 5.8, "electron_affinity": 2.74}, "bottom": {"ionisation_energy": 4.66, "electron_affinity": 1.6}, "gap": 3.06}}, "r²SCAN+rVV10_sites": [{"what": "Sc", "depth_under_the_top_layer_A": -0.33, "coordination": 5.4, "bond_A": 2.173, "bader_charge_e": 2.07}]}, "in the middle": {"search": "PET-MAD relaxed 175 starts, of which 0 left the phase, and r²SCAN+rVV10 relaxed 1. Of PET-MAD's starts, 1 came from the forms that like dopants or hosts take.", "r²SCAN+rVV10_change_in_the_bonds_far_from_them_A": 0.01, "that_change_in_each_layer_from_the_top_A": [0.01, 0.01, 0.03, 0.06, 0.03, 0.01, 0.0], "solution_energy_eV_per_Sc": {"r²SCAN+rVV10": 1.225, "r²SCAN": 1.175, "PBEsol": 1.21, "LDA": 1.214, "one-shot HSE06": 1.16, "methods_agree_on_the_sign": "yes"}, "change_from_the_undoped_film_in_the_top's_vacuum_over_the_bottom's_eV": {"r²SCAN+rVV10": -0.02, "r²SCAN": -0.02, "PBEsol": -0.02, "LDA": -0.01}, "the_film's_own_edges_eV": {"r²SCAN+rVV10": {"top": {"ionisation_energy": 5.14, "electron_affinity": 2.89}, "bottom": {"ionisation_energy": 4.2, "electron_affinity": 1.95}, "gap": 2.25}, "one-shot HSE06": {"top": {"ionisation_energy": 5.71, "electron_affinity": 2.6}, "bottom": {"ionisation_energy": 4.77, "electron_affinity": 1.66}, "gap": 3.11}}, "r²SCAN+rVV10_sites": [{"what": "Sc", "depth_under_the_top_layer_A": 8.02, "coordination": 4.0, "bond_A": 2.043, "bader_charge_e": 1.88}]}, "in the bottom layer": {"search": "PET-MAD relaxed 351 starts, of which 0 left the phase, and r²SCAN+rVV10 relaxed 2. Of PET-MAD's starts, 3 came from the forms that like dopants or hosts take. The others ended +0.16 eV from this one.", "r²SCAN+rVV10_change_in_the_bonds_far_from_them_A": 0.0, "that_change_in_each_layer_from_the_top_A": [0.0, 0.0, 0.0, 0.0, 0.01, 0.01, 0.09], "solution_energy_eV_per_Sc": {"r²SCAN+rVV10": 1.276, "r²SCAN": 1.236, "PBEsol": 1.272, "LDA": 1.275, "one-shot HSE06": 1.218, "methods_agree_on_the_sign": "yes"}, "change_from_the_undoped_film_in_the_top's_vacuum_over_the_bottom's_eV": {"r²SCAN+rVV10": -0.06, "r²SCAN": -0.06, "PBEsol": -0.06, "LDA": -0.06}, "the_film's_own_edges_eV": {"r²SCAN+rVV10": {"top": {"ionisation_energy": 5.12, "electron_affinity": 2.9}, "bottom": {"ionisation_energy": 4.22, "electron_affinity": 2.0}, "gap": 2.22}, "one-shot HSE06": {"top": {"ionisation_energy": 5.69, "electron_affinity": 2.6}, "bottom": {"ionisation_energy": 4.79, "electron_affinity": 1.7}, "gap": 3.09}}, "r²SCAN+rVV10_sites": [{"what": "Sc", "depth_under_the_top_layer_A": 15.9, "coordination": 3.9, "bond_A": 2.034, "bader_charge_e": 1.89}]}}, "r²SCAN+rVV10_structure_with_the_dopants_in_the_top_layer": {"cell_A": [[6.369, 0.0, 0.0], [3.185, 5.516, 0.0], [0.0, 0.0, 33.5]], "fractional_positions": {"H": "0.8908 0.5017 0.7909; 0.9870 0.0806 0.7890; 0.8104 0.7850 0.7883; 0.3406 0.3269 0.2092; 0.8361 0.8315 0.2091; 0.8359 0.3268 0.2091", "N": "0.8894 0.6281 0.7722; 0.9956 0.0395 0.7595; 0.3465 0.2978 0.7077; 0.8349 0.3456 0.6971; 0.1727 0.6552 0.6271; 0.6673 0.1627 0.6253; 0.1734 0.1607 0.6249; 0.6699 0.6676 0.6237; 0.8375 0.3280 0.5479; 0.3355 0.8275 0.5479; 0.8397 0.8287 0.5477; 0.3371 0.3288 0.5476; 0.6707 0.6619 0.4706; 0.1710 0.1614 0.4704; 0.6709 0.1617 0.4704; 0.1711 0.6614 0.4701; 0.8375 0.3284 0.3931; 0.8374 0.8284 0.3930; 0.3378 0.3280 0.3930; 0.3378 0.8283 0.3928; 0.6710 0.1616 0.3156; 0.1703 0.6610 0.3155; 0.1702 0.1631 0.3155; 0.6723 0.6609 0.3154; 0.3370 0.3287 0.2396; 0.8378 0.8279 0.2396; 0.8377 0.3287 0.2396; 0.3375 0.8284 0.2377", "O": "0.5097 0.5174 0.7598; 0.8260 0.8353 0.7009; 0.3490 0.8286 0.6993", "Sc": "0.1799 0.6612 0.7383", "Ga": "0.6765 0.2058 0.7285; 0.6811 0.6461 0.7263; 0.1498 0.1569 0.7210; 0.3405 0.3201 0.6487; 0.8353 0.8310 0.6448; 0.3399 0.8264 0.6423; 0.8349 0.3334 0.6415; 0.1714 0.6586 0.5681; 0.6687 0.1619 0.5673; 0.1724 0.1616 0.5670; 0.6706 0.6639 0.5661; 0.8377 0.3279 0.4898; 0.3366 0.8280 0.4897; 0.8387 0.8284 0.4897; 0.3374 0.3287 0.4896; 0.6705 0.6619 0.4124; 0.6710 0.1616 0.4123; 0.1712 0.1611 0.4123; 0.1712 0.6617 0.4121; 0.8385 0.3293 0.3351; 0.8385 0.8264 0.3350; 0.3358 0.3292 0.3350; 0.3378 0.8284 0.3345; 0.6709 0.1617 0.2583; 0.1779 0.6687 0.2570; 0.1777 0.1479 0.2570; 0.6570 0.6687 0.2570"}}, "run_times": ["a crystal's r²SCAN+rVV10 relaxation in VASP, with steps from PET-MAD, 2 runs (2 to 4 atoms): 391 to 398 s each on 8 vCPUs (AMD EPYC).", "a search of the faces with the learned potential PET-MAD, 4 runs (14 to 65 atoms): 59 to 517 s each on 16 vCPUs (AMD EPYC, Intel Xeon).", "a film's r²SCAN+rVV10 relaxation in VASP, with steps from PET-MAD, 10 runs (65 atoms): 822 to 1,599 s each on 32 vCPUs (AMD EPYC, Intel Xeon).", "a search of the dopants' sites with the learned potential PET-MAD, 10 runs (65 atoms): 65 to 130 s each on 32 vCPUs (AMD EPYC, Intel Xeon).", "a search of the dopants' sites with the learned potential PET-MAD, 3 runs (65 atoms): 22 to 93 s each on 8 vCPUs (AMD EPYC).", "a film's single points in VASP, in r²SCAN+rVV10, r²SCAN, PBEsol and the LDA, with Bader's charges by critic2, 4 runs (65 atoms): 1,255 to 1,930 s each on 32 vCPUs (AMD EPYC, Intel Xeon).", "a film's one-shot HSE06 single point in VASP, after one in r²SCAN+rVV10, 4 runs (65 atoms): 1,258 to 2,182 s each on 32 vCPUs (AMD EPYC, Intel Xeon).", "a crystal's single points in VASP, in r²SCAN+rVV10, r²SCAN, PBEsol and the LDA, with Bader's charges by critic2 (16 atoms): 402 s on 16 vCPUs (AMD EPYC).", "a crystal's one-shot HSE06 single point in VASP, after one in r²SCAN+rVV10 (16 atoms): 633 s on 16 vCPUs (AMD EPYC).", "a crystal's single points in VASP, in r²SCAN+rVV10, r²SCAN, PBEsol and the LDA, with Bader's charges by critic2, 2 runs (2 to 4 atoms): 286 to 353 s each on 8 vCPUs (AMD EPYC).", "a crystal's one-shot HSE06 single point in VASP, after one in r²SCAN+rVV10, 2 runs (2 to 4 atoms): 175 to 320 s each on 8 vCPUs (AMD EPYC, Intel Xeon)."]}